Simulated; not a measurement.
{"title": "La dissolved in W", "series": ["Guests in W, on the host's site", "La in elemental metals, on the host's site"], "method": "Plane-wave PAW DFT in our DFT code, in a neutral periodic cell of the ideal crystal, of fixed size, at 0 K, with no zero-point energy or spin–orbit coupling. The learned potential PET-OMat-S 1.0 proposed starting structures, and gives none of the values. r²SCAN relaxed them with quicker settings: a 2×2×2 k-mesh, a smearing of 0.2 eV, coarser grids, larger cores for a host's late metals, and plane waves that fade out around 390 eV. r²SCAN's energies are single points at those structures, on a 5×5×5 mesh (interpolated from a coarser one) with that cutoff at 390 eV and a search for lower electronic and magnetic states, and are extrapolated from a smearing of 0.1 eV to none. PBEsol, RPBE and optB86b-vdW gave single points on the coarse mesh, with spin only where r²SCAN has moments and with those structures stretched to each one's own lattice, and take r²SCAN's correction for the mesh.", "definitions": "A solution energy is that of putting one guest atom in the crystal, and is positive where that costs energy. The guest comes from double hexagonal close-packed La. A removed host atom joins the host. A relaxation volume is by how much the defect would swell a free crystal, from the cell's pressure. The strain energy is roughly what that swelling would take off the solution energy, and hasn't been taken off. A route's highest saddle includes the making of any vacancy, and so is its activation energy in equilibrium, along its easiest direction. Routes and sites that aren't listed aren't compared, and may be lower.", "known_errors": "These solution energies haven't been checked against measurements. In metals, solutes' activation energies by vacancies were on average 6% off the measured ones, and their differences 74%. That misses our mark for the differences. In tests, a final mesh 1.6 times as dense moved 9 solution energies by 0.03 eV on average (0.9% of their size, and 0.06 eV at most). Cells of twice the size moved 15 solution energies by 0.05 eV on average (1.4% of their size, and 0.19 eV at most). VASP in our DFT code's place moved 9 solution energies by 0.01 eV on average (0.3% of their size, and 0.03 eV at most).", "doubts": ["Some of these results are doubtful; see the notes after them."], "host": {"name": "W", "structure": "body-centred cubic", "space_group": "Im-3m (229)", "r²SCAN lattice constants, Å": [3.169, 3.169, 3.169], "r²SCAN bulk modulus, GPa": 319, "supercell": "108 sites, at least 13.44 Å from their images"}, "sites": {"on the W site": {"solution energy, eV": {"r²SCAN": 4.51, "PBEsol": 3.72, "RPBE": 4.17, "optB86b-vdW": 3.73}, "agreement": "r²SCAN, PBEsol, RPBE and optB86b-vdW put it from 3.72 to 4.51 eV, a spread of 18% of r²SCAN's value.", "in r²SCAN": {"guest's nearest atoms' distances, Å": {"W": [2.79, 2.79, 2.79, 2.79, 2.79, 2.79, 2.79, 2.79, 3.24, 3.24, 3.24, 3.24, 3.24, 3.24]}, "guest's Bader charge, e": 0.39, "guest's Bader volume, Å³": 17.1, "guest's moment, μB": 0.0, "relaxation volume, Å³": 7.8, "those distances in the perfect crystal, Å": {"W": [2.74, 2.74, 2.74, 2.74, 2.74, 2.74, 2.74, 2.74, 3.17, 3.17, 3.17, 3.17, 3.17, 3.17]}, "guest's distance from the site, Å": 0.0, "largest move of a host atom, Å": 0.08, "strain energy of the fixed cell, eV": 0.04, "atoms around the guest (x y z from it, Å)": "W -1.61 -1.61 -1.61; W -1.61 1.61 -1.61; W 1.61 -1.61 -1.61; W 1.61 1.61 -1.61; W 1.61 -1.61 1.61; W -1.61 1.61 1.61; W -1.61 -1.61 1.61; W 1.61 1.61 1.61; W 3.24 0.00 0.00; W -3.24 0.00 0.00; W 0.00 0.00 -3.24; W 0.00 -3.24 0.00; W 0.00 3.24 0.00; W 0.00 0.00 3.24"}}}, "compared": {"each route's highest saddle over the guest on its lowest site, eV": {"by vacancies": {"r²SCAN": 4.86, "PBEsol": 4.72, "RPBE": 4.34, "optB86b-vdW": 4.53}}}, "notes_on_the_results": {"doubts": ["In r²SCAN the guest and a vacancy on the W sites still attract by 0.22 eV when 4.48 Å apart. If that comes from the cell's size, that site's solution, binding and activation energies are off by up to as much.", "The route by vacancies has doubts, which its own record lists."]}, "run_times": ["r²SCAN relaxation of the perfect supercell, in our DFT code (108 atoms): 88 s on 16 vCPUs (AMD EPYC).", "r²SCAN single points at the full cutoff, on the fine mesh with a search for lower electronic states, and on the coarse mesh, in our DFT code (108 atoms): 677 s on 16 vCPUs (AMD EPYC).", "single points in PBEsol, RPBE, optB86b-vdW, in our DFT code, 2 runs (108 atoms): 211 to 322 s each on 8 vCPUs (AMD EPYC).", "relaxations of a reference crystal or molecule in each functional, in our DFT code, 4 runs (1 to 4 atoms): 4 to 21 s each on 8 vCPUs (AMD EPYC).", "a search for single sites' forms with the learned potential PET-OMat-S 1.0, which only proposes structures (108 atoms): 41 s on 4 vCPUs (AMD EPYC).", "r²SCAN relaxations of one site, in our DFT code (108 atoms): 89 s on 8 vCPUs (AMD EPYC).", "r²SCAN single points at the full cutoff, on the fine mesh with a search for lower electronic states, and on the coarse mesh, in our DFT code (108 atoms): 39 s on one H100."]}